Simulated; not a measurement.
{"formula": "GaAl3As4", "space_group": "P-43m", "property": "Seebeck coefficient against doping and temperature", "of": {"carriers": "electrons"}, "method": {"name": "Boltzmann equation at a constant relaxation time, on r²SCAN's bands with spin–orbit coupling", "program": "The DFT code and BoltzTraP2 26.3.1"}, "notes": ["BoltzTraP2 interpolated the bands from 135 k-points that symmetry leaves distinct, and misses further points near the edges by about 1 meV.", "Each mass is that of one parabolic band with as many electrons and the same conductivity or Seebeck coefficient.", "While one sign of carrier conducts, the coefficient depends on how the relaxation time changes with energy, and not on its length. The second set of values has scattering in proportion to the density of states, which in doped crystals missed measurements by more, nearly always falling short, and sometimes had the wrong sign.", "Doping only moves the Fermi level in the static crystal's bands, which is crude at 10²¹ per cm³. Phonon drag and polarons are left out, and whether the crystal can be so doped or so heated isn't calculated.", "The remaining notes are on the crystal's structure and ground state.", "The gap in r²SCAN is typically 20 to 30% too narrow, by our tests."], "caution": "Some of these results are doubtful; see the notes after them.", "structure": {"cell": {"a": 5.677}, "sites": [["Ga", "1a", 0, 0, 0], ["Al", "3c", 0, 0.5, 0.5], ["As", "4e", 0.2504, 0.2504, 0.2504]], "relaxed_in": "r²SCAN", "starting_structure": "an ordered model of a disordered alloy, made by putting other elements into a structure from the Materials Project or the Crystallography Open Database and relaxing it with the learned potential PET-OMat"}, "values": {"net_doping_per_cm3": [1e+18, 1e+19, 1e+20, 1e+21], "seebeck_coefficient_microvolt_per_K": {"300 K": [-263, -104, -65, null], "600 K": [-386, -213, -132, null], "900 K": [-504, -319, -192, null]}, "seebeck_coefficient_with_scattering_by_density_of_states_microvolt_per_K": {"300 K": [-211, -54, 18, null], "600 K": [-295, -110, 11, null], "900 K": [-365, -174, -26, null]}, "conductivity_over_relaxation_time_1e18_per_ohm_m_s": {"300 K": [0.16, 1.5, 9.0, null], "600 K": [0.14, 1.3, 8.6, null], "900 K": [0.11, 1.0, 8.1, null]}, "undoped_seebeck_coefficient_microvolt_per_K": {"900 K": -333}, "undoped_seebeck_coefficient_with_scattering_by_density_of_states_microvolt_per_K": {"900 K": -753}, "undoped_conductivity_over_relaxation_time_1e18_per_ohm_m_s": {"900 K": 0.0008}, "undoped_carriers_of_each_sign_per_cm3": {"900 K": 5200000000000000.0}, "fermi_level_above_the_conduction_band_bottom_eV": {"300 K": [-0.01, 0.09, 0.27, null], "600 K": [-0.09, 0.05, 0.24, null], "900 K": [-0.22, -0.03, 0.19, null]}, "conductivity_mass_in_electron_masses": {"300 K": [0.17, 0.18, 0.31, null], "600 K": [0.2, 0.22, 0.33, null], "900 K": [0.26, 0.28, 0.35, null]}, "seebeck_mass_in_electron_masses": {"300 K": [0.16, 0.17, 0.48, null], "600 K": [0.22, 0.25, 0.55, null], "900 K": [0.36, 0.4, 0.65, null]}, "highest_power_factor_over_relaxation_time_1e10_W_per_m_K2_s": {"300 K": 7.9, "600 K": 29, "900 K": 59}, "doping_at_that_power_factor_per_cm3": {"300 K": 5e+20, "600 K": 8e+20, "900 K": 9e+20}, "seebeck_coefficient_at_that_power_factor_microvolt_per_K": {"300 K": -49, "600 K": -75, "900 K": -102}, "with_a_coefficient_of_at_least_100_microvolt_per_K": {"highest_power_factor_over_relaxation_time_1e10_W_per_m_K2_s": {"300 K": 1.7, "600 K": 26}, "doping_at_that_power_factor_per_cm3": {"300 K": 8e+18, "600 K": 4e+20}, "seebeck_coefficient_at_that_power_factor_microvolt_per_K": {"300 K": -118, "600 K": -101}}, "gap_of_these_bands_eV": 1.42}, "ground_state": {"method": "r²SCAN", "program": "dft", "energy_above_hull_meV_per_atom": 3, "magnetic_order": "none"}, "notes_on_the_results": {"notes": ["The bands have a gap of 1.42 eV, against a gap of 1.52 eV without spin–orbit coupling.", "Within 0.3 eV of their bottom, the conduction bands have minima at R (one valley) and at Γ (one valley, 0.18 eV higher). Valleys with a barrier of under 15 meV between them count as one.", "The undoped values hang on the gap, and the coefficient above all on the assumption that electrons and holes have the same relaxation time. At 900 K they hold only for a perfect crystal, since a real one's defects can outnumber so few carriers. At 300 and 600 K the gap is too wide for the sums to give them.", "A null Seebeck coefficient at one doping is where the Fermi level would lie over 0.5 eV beyond the gap, which wasn't calculated.", "The highest power factor is sought among the dopings of 10¹⁷ to 10²¹ per cm³ that give the coefficient the carriers' own sign, and leave the Fermi level within 0.5 eV of the gap. At 600 and 900 K it is still rising at one of those limits. At 300 and 600 K its coefficient is under 100 μV/K in size, so the carriers' own conduction of heat would leave a poor thermoelectric."], "on_the_method": {"known_error": "In our only tests with gaps over 1 eV in r²SCAN, on three oxides and TiCoSb, whose gaps reach 2.2 eV, it fell short of all 14 measured coefficients, typically by a third."}}, "run_times": {"this_property": ["r²SCAN+SOC single point with band energies, 2 runs (8 atoms, 54 k-points): 14 s (bands at 4 k-points) and 21 s (bands at 19 k-points) on 4 vCPUs (AMD EPYC).", "r²SCAN+SOC single point with band energies, 2 runs (8 atoms, 54 k-points): 14 s (bands at 69 k-points) and 21 s (bands at 75 k-points) on 16 vCPUs (AMD EPYC).", "BoltzTraP2, band interpolation and Boltzmann transport (8 atoms, 26 bands, 135 irreducible k-points): 20 s on 4 vCPUs (AMD EPYC).", "BoltzTraP2, band interpolation and search for valleys (8 atoms, 26 bands, 135 irreducible k-points): 19 s on 4 vCPUs (AMD EPYC).", "Together these used 14 vCPU-minutes."]}}